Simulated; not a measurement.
{"fragment": "IrCl(CO)3", "formula": "IrC3O3Cl", "covered_by": "Al*, 4 in the cell, or 3.9 a nm²", "face": "IrAl(110)", "about": "Part of a network of reactions for the thermal atomic layer deposition of IrAl on itself. The slab was cut from the crystal at rev-vdW-DF2's lattice (a = 3.006 Å), and is 6.5 Å thick, with its lowest 50% of atoms held and Al and Ir outermost. In rev-vdW-DF2 it had the lowest surface energy, by only 1 to 3%, of 8 endings of 5 low-index faces that aren't polar, each in its smallest cell, at chemical potentials midway between those of the film's equilibria with its two neighbouring solids. In rev-vdW-DF2's tests of this slab with Cl, CO and an adatom, a finer k-mesh than the energies' moved an energy of adsorption by up to 0.04 eV (2.2%), a wider cell (where the site was the same) by 0.02 eV (1.0%), and more held layers by 0.08 eV (4.1%), where the percentages are of those energies' mean size.", "method": "Plane-wave PAW DFT in our DFT code. rev-vdW-DF2 made the structures and vibrations, from starts that learned potentials proposed, and r²SCAN+rVV10, optB88-vdW and RPBE are single points on those structures. optB88-vdW is close kin to rev-vdW-DF2, so their agreement shows little. RPBE has no dispersion, so it binds large fragments too weakly, to the slab and to each other. A star marks what is adsorbed. Energies are electronic, with no zero-point energy unless they say so. PET-MAD ran with D3 dispersion. The slab is Al32Ir32, with its lowest 32 atoms held, in a cell of 1.02 nm² by 27.5 Å, with a dipole correction. Its k-mesh is 2×2 shifted for structures and 3×3 for energies, which are extrapolated from a Gaussian smearing of 0.2 eV. Each energy had a search for lower electronic states. rev-vdW-DF2's also tested for a magnet, and the other methods have spin only where it found one. In a bond or a structure the slab's atoms are marked (s) and the layer's (l), and z is from the slab's highest atom under the layer alone. Atoms count as bonded within 1.22 times the sum of their covalent radii plus 0.1 Å, and hollows of different stacking aren't told apart. Wavenumbers are with the slab held still, so by the reduced mass the stretch of a bond to one of its atoms is too low, by up to about half where that atom is much the lighter. The layer is held still too, so the stretch of a heavy atom's bond to one of its light atoms can be several times too low. The layer serves as the surface. Its atoms stay near their places in the lowest arrangement found in which all touch the slab, and none of the slab's moves by over about 1.8 Å. Each energy is taken against that layer alone. Whatever the equation names is added to the whole layer. Whether such a layer would form, or last at a process's temperature, isn't tested here.", "the_layer_alone_in_rev-vdW-DF2": {"copies_by_their_bonds": {"Al to 2 Al and 2 Ir": 4}}, "known_errors": ["Against 9 binding energies of H, O and small molecules on Ru, Rh and Ir, derived from measurements, the mean absolute error was 0.33 eV (29% of the mean size) in rev-vdW-DF2, 0.49 (43%) in r²SCAN+rVV10, 0.33 (29%) in optB88-vdW and 0.29 (25%) in RPBE. In rev-vdW-DF2, all of them were too strong. RPBE's error is mostly that of NH₃ and two alkanes, which it binds too weakly or not at all. In rev-vdW-DF2, 7 differences between them of over 0.2 eV (0.61 on average) were 25% off, and 100% had the right sign. So rev-vdW-DF2 missed our pass mark (0.2 eV and 25%, with differences under 50% off and 85% right in sign). Trends between faces are barely tested. No measured case had a halogen, a precursor or a large ligand, or was on Mo or a compound.", "In all 26 whole reactions that were checked against tabulated enthalpies (of metal halides, carbonyls and RuO₄), all four methods put the way from the gaseous precursor to the film too far uphill, by a mean 1.6 to 1.9 eV a molecule (47% to 57% of the mean size). Their spread doesn't show this error, and how it's shared among the steps is unknown.", "That check is of clean faces. Among spectators only two values were checked, water's binding among O on Ru and CO's barrier to burning among O on Rh (with 0.44 of a layer, against the measured 0.5), and the mean absolute error was 0.18 eV (20% of the mean size) in rev-vdW-DF2, 0.33 (37%) in r²SCAN+rVV10, 0.18 (21%) in optB88-vdW and 0.27 (30%) in RPBE. These are too few for a pass.", "A lower arrangement may exist. A fragment that is no step's reactant has seldom had such a start.", "Of 161 random states and tops on covered faces, a search twice as long from another seed found one lower by over 0.1 eV for 29 (18%), by 1.12 eV at most, and only a higher one for 25. It found one for 1 of the 2 that had none.", "In 14 random cases with no spin in the narrower cells, VASP's r²SCAN+rVV10 gave the saddles' heights over their two ends within 0.008 eV of this program's on average (1.0% of their mean size), and 0.04 eV at worst."], "search": "The learned potential PET-MAD relaxed 112 starts, and then 96 changes to the lowest. The starts brought the free molecule down onto the layer, and as that could bond its centre to the surface, 72 more were docked. Another learned potential relaxed the lowest again, with more starts. DFT relaxed 6 of the proposed structures.", "reaction": "IrCl(CO)3(g) → IrCl(CO)3*", "its_energy_eV": {"covered": {"rev-vdW-DF2": -2.91, "r²SCAN+rVV10": -3.23, "optB88-vdW": -3.0, "RPBE": -2.05, "range": "1.18 eV, 42% of their mean size (0.32 eV without RPBE)", "signs": "agree"}, "clean": {"rev-vdW-DF2": -3.05, "r²SCAN+rVV10": -3.49, "optB88-vdW": -2.91, "RPBE": -1.36}}, "rise_from_the_clean_face_eV": {"rev-vdW-DF2": 0.14, "r²SCAN+rVV10": 0.26, "optB88-vdW": -0.09, "RPBE": -0.69, "range": "0.95 eV, 322% of their mean size (0.35 eV without RPBE)", "signs": "differ"}, "in_rev-vdW-DF2": {"bonded": "Ir to 2 Al; Cl to 1 Al", "bonded_on_the_clean_face": "Ir to 1 Al and 2 Ir; C to 1 Al and 1 Ir; O to 1 Al; C to 1 Ir; Cl to 1 Al and 1 Ir", "bonds_to_the_slab_Å": {"Ir1–Al(l)": [2.65, 2.65], "Cl8–Al(s)": [2.48]}, "own_bonds_Å": {"Ir1–C2": 1.86, "C2–O3": 1.16, "Ir1–C4": 1.96, "C4–O5": 1.15, "Ir1–C6": 1.96, "C6–O7": 1.15, "Ir1–Cl8": 2.52}, "bader_charge_e": -1.39, "bader_charges_e": {"Ir1": -0.27, "C2": 0.92, "O3": -1.11, "C4": 0.96, "O5": -1.09, "C6": 0.96, "O7": -1.09, "Cl8": -0.66}, "work_function_eV": {"the_layer_alone": 4.16, "with_it": 4.18}, "wavenumbers_cm-1": "36 38 41 57 58 69 78 84 101 107 164 221 333 363 392 393 410 451 478 505 539 1985 2002 2038", "structure_Å": "Ir1 0.00 0.00 3.65; C2 1.07 1.52 3.60; O3 1.74 2.46 3.64; C4 1.05 -1.25 4.73; O5 1.73 -1.92 5.37; C6 -1.53 0.58 4.73; O7 -2.38 1.00 5.37; Cl8 -1.39 -1.97 2.90; Al(l) 1.63 -0.72 1.69; Al(l) -1.22 1.30 1.69; Al(s) -1.48 -2.09 0.42"}, "doubts": ["Some of these results are doubtful; see the notes after them."], "notes_on_the_results": {"doubts": ["In rev-vdW-DF2 4 of 6 starts of IrCl(CO)3* didn't stay as they were. The lowest of those became Ir(CO)3* + Cl*, 1.63 eV below the given state, which may be short-lived.", "On PET-MAD 81 of 112 starts of IrCl(CO)3* broke up, so it may split as it lands. Its state is only the lowest that stayed whole.", "In rev-vdW-DF2 4 of 5 starts of IrCl(CO)3* on the clean face didn't stay as they were. The lowest of those became Ir(CO)3* + Cl*, 0.40 eV below the given state, which may be short-lived.", "On PET-MAD 47 of 112 starts of IrCl(CO)3* on the clean face broke up, so it may split as it lands. Its state is only the lowest that stayed whole."]}, "run_times": ["a search for a fragment's layers with the learned potential PET-MAD (84 atoms): 885 s on 16 vCPUs (AMD EPYC).", "anneals by molecular dynamics, and relaxations with a learned potential, and not DFT (68 atoms): 103 s on one shared H100.", "relaxations with a learned potential, and not DFT, 2 runs (68 to 76 atoms): 1 to 19 s each on one shared H100.", "rev-vdW-DF2 relaxation of a slab in our DFT code, 11 runs (68 to 76 atoms): 38 to 849 s each on 16 vCPUs (AMD EPYC, Intel Xeon).", "rev-vdW-DF2 single point on a slab in our DFT code, with a search for lower electronic states, 4 runs (68 to 76 atoms): 19 to 372 s each on 16 vCPUs (AMD EPYC, Intel Xeon).", "a search for a fragment's poses with the learned potential PET-MAD (76 atoms): 1,668 s on 16 vCPUs (Intel Xeon).", "r²SCAN+rVV10 single point on a slab in our DFT code, with a search for lower electronic states, 2 runs (68 to 76 atoms): 117 to 210 s each on 16 vCPUs (AMD EPYC, Intel Xeon).", "optB88-vdW single point on a slab in our DFT code, with a search for lower electronic states, 2 runs (68 to 76 atoms): 30 to 122 s each on 16 vCPUs (AMD EPYC, Intel Xeon).", "RPBE single point on a slab in our DFT code, with a search for lower electronic states, 2 runs (68 to 76 atoms): 40 to 106 s each on 16 vCPUs (Intel Xeon).", "rev-vdW-DF2 force constants of an adsorbate by finite differences in our DFT code, 2 runs (76 atoms): 403 to 515 s each on 16 vCPUs (AMD EPYC)."]}